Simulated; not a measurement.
{"formula": "La2MgNi3Ga4", "space_group": "P-4m2", "property": "Bader charges", "method": {"name": "r²SCAN, with Bader's analysis of the density", "program": "our DFT code", "known_error": "In our tests on over 100 crystals, our DFT code's and VASP's mean charges of an element differed by 0.01 e in the median, and by about 0.3 e at most, in perchlorates, where our DFT code's match a calculation with all the electrons."}, "notes": ["Sites are numbered by element in the order of the structure's list, and are given only where an element's atoms differ by 0.05 e or more.", "A Bader charge is not an oxidation state: in a salt it's usually smaller, and in an alloy it also counts how the atoms share the space.", "Our own script averages the atoms' charges, and gives any maximum of the density on a bond between two like atoms of a non-metal or metalloid to those atoms.", "Electrons between the atoms, as in an electride, count as an atom's unless the density has a maximum there."], "structure": {"cell": {"a": 4.193, "c": 10.567}, "sites": [["La", "2g", 0, 0.5, 0.267], ["Mg", "1a", 0, 0, 0], ["Ni", "1b", 0.5, 0.5, 0], ["Ni", "2g", 0, 0.5, 0.6219], ["Ga", "1c", 0.5, 0.5, 0.5], ["Ga", "1d", 0, 0, 0.5], ["Ga", "2g", 0, 0.5, 0.8503]], "relaxed_in": "r²SCAN", "starting_structure": "a calculated one from the Alexandria database"}, "values": {"mean_charges_e": {"La": 1.48, "Mg": 1.48, "Ni": -0.75, "Ga": -0.54}, "charges_of_unlike_sites_e": {"Ga1": -0.11, "Ga2": -0.1, "Ga3": -0.99}, "mean_basin_volumes_Å3": {"La": 21.9, "Mg": 6.7, "Ni": 18.1, "Ga": 20.3}}, "ground_state": {"method": "r²SCAN", "program": "our DFT code", "energy_above_hull_meV_per_atom": 74, "magnetic_order": "none"}, "run_times": {"this_property": ["Our DFT code, r²SCAN single point with Bader charges (10 atoms, 486 k-points): 49 s on 4 vCPUs (AMD EPYC)."]}}